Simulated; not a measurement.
{"formula": "K2Bi2US6", "space_group": "C2/m", "property": "band gap", "method": {"name": "HSE06, without phonons or spin–orbit coupling", "program": "dft", "known_error": "We have no test on such magnets, and in our tests on four magnetic dioxides of actinides HSE06 missed the measured gap by 0.3 eV on average."}, "notes": ["Whether the gap is direct is judged in the zone of the magnetic cell, which is twice as large as the crystal's primitive cell and folds its bands.", "Spin–orbit coupling, which is left out, may narrow this gap.", "In our tests on 266 insulators with bismuth, it took 0.45 eV off the gap in the median, and up to 1.7.", "HSE06 with spin–orbit coupling isn't set up here for magnets.", "The remaining notes are on the crystal's structure and ground state.", "A partly filled 5f shell has several states in r²SCAN, and a calculation can end in one that is up to 0.1 eV per atom above the lowest, with another gap and another ranking of the magnetic orders.", "The ground state's moments on uranium are the spins alone, without the orbital moments that spin–orbit coupling brings. The real moments on uranium, and their order, may be quite different, or they may vanish.", "r²SCAN puts the filled 5f levels of uranium too high and the empty ones too low, so the real gap may be much wider than r²SCAN's.", "The ground state's two gaps alone don't show whether spin–orbit coupling has inverted the bands.", "r²SCAN+rVV10 can choose the wrong magnetic order, or give one to a crystal that really has none."], "structure": {"cell": {"a": 7.071, "b": 12.147, "c": 7.772, "beta": 108.03}, "sites": [["K", "4g", 0, 0.1709, 0], ["Bi", "4h", 0, 0.3318, 0.5], ["U", "2c", 0, 0, 0.5], ["S", "4i", 0.2483, 0, 0.2964], ["S", "8j", 0.2322, 0.1624, 0.7056]], "relaxed_in": "r²SCAN+rVV10", "starting_structure": "a calculated one from the Alexandria database"}, "values": {"band_gap_eV": 2.59, "gap_type": "direct", "least_direct_gap_eV": 2.59, "band_gap_with_spin_orbit_eV": null}, "ground_state": {"method": "r²SCAN+rVV10", "program": "dft", "energy_above_hull_meV_per_atom": 9, "band_gap_eV": 1.05, "band_gap_with_spin_orbit_eV": 0.68, "magnetic_order": "antiferromagnetic"}, "notes_on_the_results": {"notes": ["The remaining notes are on the crystal's structure and ground state.", "The spins lie 7.0 Å or more apart and hardly couple, so they would be paramagnetic at all but the lowest temperatures."]}, "run_times": {"this_property": ["HSE06 single point with band energies, 2 runs (22 atoms, 12 k-points, bands at 6 k-points, spin-polarised): 34 to 49 min each on 32 vCPUs (Intel Xeon).", "PBEsol+U single point, 2 runs (22 atoms, 4 k-points, spin-polarised): 24 s to 4.0 min each on 4 vCPUs (Intel Xeon).", "PBEsol+U search for the lowest filling of the orbitals (22 atoms, 4 k-points, spin-polarised, light settings): 3.2 min on 4 vCPUs (Intel Xeon).", "Together these used 45 vCPU-hours."]}}